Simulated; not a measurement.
{"formula": "Cs2Pb2ICl5", "space_group": "Amm2", "property": "relaxed structure and formation energy", "method": {"name": "r²SCAN+rVV10", "program": "dft"}, "notes": ["A learned potential took the relaxation's first steps, and DFT finished it. No distortion of lower symmetry was looked for, except any that an order of spins or orbitals brings, so the crystal may be unstable against one.", "The values with spin–orbit coupling rest on a further run, with no atom moved. All the others leave it out. In our tests on four compounds of Pb, formation energies lay 0.12 eV per atom below measured enthalpies on average without the coupling, and 0.03 below with it.", "The hull is built from a list of measured and predicted phases of these elements, in the same method. Most of those were relaxed by a learned potential and then loosely by DFT, which in a few left the potential's cell as it was.", "Without spin–orbit coupling, which lowers free atoms of Tl, Pb, Bi and Po, the cohesive energy is too high.", "A label such as Cs1 counts that element's sites, in the structure's order.", "The formation energy is relative to bcc Cs, fcc Pb, solid I₂ and Cl₂ molecules.", "Our list of phases has no other structure of this formula, so none was compared.", "Without spin–orbit coupling, the gap in r²SCAN+rVV10 of a halide of Tl or Pb is typically about 10% too narrow.", "With spin–orbit coupling a gap in r²SCAN+rVV10 is usually too narrow, so it needn't be nearer the real one than the gap without."], "structure": {"cell": {"a": 5.687, "b": 11.85, "c": 11.07}, "sites": [["Cs", "2a", 0, 0, 0], ["Cs", "2a", 0, 0, 0.4677], ["Pb", "4e", 0.5, 0.2366, 0.2214], ["I", "2b", 0.5, 0, 0.7701], ["Cl", "2b", 0.5, 0, 0.1794], ["Cl", "4d", 0, 0.222, 0.2222], ["Cl", "4e", 0.5, 0.1935, 0.4705]], "relaxed_in": "r²SCAN+rVV10", "before_relaxation": {"source": "a calculated one, made by putting other elements into a structure from the Materials Project or the Crystallography Open Database and relaxing it with the learned potential PET-OMat", "space_group": "Amm2", "cell": {"a": 5.793, "b": 12.049, "c": 11.31}, "sites": [["Cs", "2a", 0, 0, 0], ["Cs", "2a", 0, 0, 0.4834], ["Pb", "4e", 0.5, 0.2356, 0.2215], ["I", "2b", 0.5, 0, 0.7684], ["Cl", "2b", 0.5, 0, 0.1743], ["Cl", "4d", 0, 0.2258, 0.214], ["Cl", "4e", 0.5, 0.1947, 0.4679]]}}, "values": {"formation_energy_eV_per_atom": -1.7, "energy_above_hull_meV_per_atom": 32, "cohesive_energy_eV_per_atom": 3.28, "band_gap_eV": 2.41, "gap_is_direct": true, "least_direct_gap_eV": 2.41, "density_g_per_cm3": 4.38, "volume_Å3_per_atom": 37.3, "magnetic_order": "none", "formation_energy_with_spin_orbit_eV_per_atom": -1.64, "band_gap_with_spin_orbit_eV": 1.27, "least_direct_gap_with_spin_orbit_eV": 1.27, "dimensions_of_bonding": 3, "is_polar": true, "nearest_neighbours_Å": {"Pb–Cl": 2.8, "Pb–I": 3.17, "Cs–Cl": 3.47}, "neighbours": {"Cs1": "4 Cl (2 at 3.47 and 2 at 3.60 Å) and 2 I at 3.82 Å", "Cs2": "10 Cl (6 at 3.65 to 3.78 and 4 at 4.27 to 4.33 Å) and 2 I at 4.39 Å [distorted CsCl₁₀I₂ cuboctahedron]", "Pb": "5 Cl at 2.80 to 2.90 Å and 1 I at 3.17 Å [PbCl₅I octahedron, angles 83 to 97°]", "I": "2 Pb at 3.17 Å (160° apart) and 4 Cs (2 at 3.82 and 2 at 4.39 Å)", "Cl1": "2 Pb at 2.84 Å (161° apart) and 4 Cs (2 at 3.47 and 2 at 4.27 Å)", "Cl2": "2 Pb at 2.85 Å (173° apart) and 3 Cs (1 at 3.60, 1 at 3.78 and 1 at 4.33 Å)", "Cl3": "2 Pb at 2.80 and 2.90 Å (153° apart) and 2 Cs at 3.65 Å"}, "lowest_mixture_of_other_formulas": [{"formula": "CsPb2Cl5", "space_group": "I4/mcm", "share_of_atoms": 0.571, "formation_energy_eV_per_atom": -1.71, "structure_is_from": "the Materials Project"}, {"formula": "Cs2PbI2Cl2", "space_group": "I4/mmm", "share_of_atoms": 0.35, "formation_energy_eV_per_atom": -1.683, "structure_is_from": "the Materials Project"}, {"formula": "Cs4PbCl6", "space_group": "R-3c", "share_of_atoms": 0.079, "formation_energy_eV_per_atom": -2.113, "structure_is_from": "the Materials Project"}], "energy_above_that_mixture_meV_per_atom": 32}, "notes_on_the_results": {"notes": ["Through its 1 I and 5 Cl, Pb shares corners with 6 Pb (Pb–Cl/I–Pb 153 to 173°). That count leaves out Cs.", "No moments survive from a start with parallel spins.", "The band gap is direct, at the zone-boundary point k = (0.5, 0, 0). Here k is in the reciprocal axes of the conventional cell."], "on_the_method": {"known_error": "On compounds with a large volume per atom in our tests, it missed measured formation enthalpies by 0.06 eV per atom and volumes by 1.7% on average. Its competing phases and elements may have used any of our builds. Put on one zero, their energies agreed within 0.13 meV per atom in nine of ten, but about one magnetic run in fifty ended in another state."}}, "run_times": {"relaxation_and_ground_state": ["The learned potential PET-MAD, first guess at the structure, which DFT may not use (10 atoms): 15 s on 4 vCPUs (AMD EPYC).", "r²SCAN+rVV10 single point, 2 runs (10 atoms): 16 s (16 k-points) and 33 s (24 k-points, spin-polarised) on 4 vCPUs (Intel Xeon).", "r²SCAN+rVV10 relaxation (10 atoms, 24 k-points, 8 steps): 35 s on 4 vCPUs (Intel Xeon).", "r²SCAN+rVV10 relaxation (10 atoms, 120 k-points, 4 steps): 16 s on 16 vCPUs (Intel Xeon).", "r²SCAN+rVV10 single point with band energies (10 atoms, 24 k-points, bands at 49 k-points): 11 s on 16 vCPUs (Intel Xeon).", "r²SCAN+rVV10 single point with band energies, 3 runs (10 atoms, 24 k-points): from 18 s (bands at 11 k-points) to 24 s (bands at 6 k-points) on 4 vCPUs (Intel Xeon), summing to 60 s.", "r²SCAN+rVV10+SOC single point with band energies, 2 runs (10 atoms, 16 k-points): 24 s (bands at 9 k-points) and 29 s (with a search for the band edges over many further k-points) on 16 vCPUs (Intel Xeon).", "Together these used 32 vCPU-minutes."]}}